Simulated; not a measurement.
{"series": "A molecule breaks one of a surface atom's bonds (the etchant: HF; the surface: α-cristobalite SiO₂(101) with 4.9 single silanols per nm²; the site: 1; the bond: to OH; the atom's end groups: (OH); the atom's bonds to the solid: 3; the reacting element: Zr)", "what_changes": "the proton's relay", "about": "These values are gathered from the members' own records, and the series may have further members that aren't given here. A pair of members is compared in the methods that have both. The methods disagree on it if two put it in opposite orders, each by more than any stated margin, and it's otherwise too close to tell if one is within that margin. Signs are counted likewise. A percentage is null where the mean size is within the margin. Agreement between methods doesn't show that they're right.", "quantities": [{"quantity": "the adsorption energy, in eV", "methods_and_checks": ["Plane-wave PAW DFT on slabs in VASP 6.6.1, with no zero-point terms. A learned potential proposed the structures, r²SCAN+rVV10 converged them, and any other method is a single point on those. Where 17 saddles from the same search were set against experiments, mostly for small molecules on silicon and metals, r²SCAN+rVV10's energy from the gas was off by 0.38 eV on average (70% of their mean size), and too low in 16. Against seven measured activation energies of eliminations from silanes, halodisilanes and germanes in the gas, r²SCAN+rVV10 with zero-point terms was off by 0.18 eV on average (8%), and missed our mark on the changes between like reactions (0.28 eV off, or about 100% of their mean size). On those molecules ωB97M-V (7%) and CCSD(T) (5%) met our marks. The highest step of one atom's removal didn't predict the measured activation energies of eight whole etches of Si and SiO₂, and missed our mark. Three of those, all by halogens or their atoms, had a stage for which no path to a stable product was found, and the other five were off by 0.8 eV on average (about 80%). These checks, and any counts of repeated searches, are from calculations in our DFT code, another code. The quickest 26 of 28 steps that were searched afresh in both codes had the same sort of outcome, though in one a search found only a part of the path. Their r²SCAN+rVV10 barriers and other energies differed by a mean 0.018 eV (under 2%), and by at most 0.05 eV but for two reaction energies (0.13 and 0.28 eV), whose searches probably found different products. The other 2 weren't compared. RPBE has no dispersion term, so can put a state that dispersion binds, as it does a large adsorbed molecule, far too high. The methods' agreement is therefore also counted without it. A value “on a cluster” is a hybrid's on the slab, corrected to the named method on a cluster that is cut from it, and so isn't independent of that hybrid's."], "members": [{"member": "H₂O", "note": "Its own record lists a doubt. Its path starts with one bond already parted, for which no saddle was located.", "r²SCAN+rVV10": -1.45, "CCSD(T) on a cluster": -1.22, "HSE06-D3(BJ)": -1.23, "rev-vdW-DF2": -1.25, "RPBE": -0.58, "ωB97M-V on a cluster": -1.29}, {"member": "none", "note": "Its own record lists a doubt. Its path starts with one bond already parted, for which no saddle was located.", "r²SCAN+rVV10": -0.72, "CCSD(T) on a cluster": -0.61, "HSE06-D3(BJ)": -0.69, "rev-vdW-DF2": -0.65, "RPBE": -0.51, "ωB97M-V on a cluster": -0.64}], "agreement": {"margin": 0.03, "all methods but CCSD(T) on a cluster and RPBE and ωB97M-V on a cluster": {"on_each_member's_sign": {"agree": 2, "disagree": 0}, "on_each_pair's_order": {"agree": 1, "disagree": 0}}, "all methods": {"on_each_member's_sign": {"agree": 2, "disagree": 0}, "on_each_pair's_order": {"agree": 1, "disagree": 0}}, "HSE06-D3(BJ) against r²SCAN+rVV10": {"on_each_member's_sign": {"agree": 2, "disagree": 0}, "on_each_pair's_order": {"agree": 1, "disagree": 0}, "mean_difference": 0.125, "mean_absolute_difference_as_percent_of_the_mean_size": 11.5, "mean_absolute_difference_in_changes_between_members_as_percent_of_their_mean_size": 26.0}, "rev-vdW-DF2 against r²SCAN+rVV10": {"on_each_member's_sign": {"agree": 2, "disagree": 0}, "on_each_pair's_order": {"agree": 1, "disagree": 0}, "mean_difference": 0.135, "mean_absolute_difference_as_percent_of_the_mean_size": 12.4, "mean_absolute_difference_in_changes_between_members_as_percent_of_their_mean_size": 17.8}, "CCSD(T) on a cluster against r²SCAN+rVV10": {"on_each_member's_sign": {"agree": 2, "disagree": 0}, "on_each_pair's_order": {"agree": 1, "disagree": 0}, "mean_difference": 0.17, "mean_absolute_difference_as_percent_of_the_mean_size": 15.7, "mean_absolute_difference_in_changes_between_members_as_percent_of_their_mean_size": 16.4}, "RPBE against r²SCAN+rVV10": {"on_each_member's_sign": {"agree": 2, "disagree": 0}, "on_each_pair's_order": {"agree": 1, "disagree": 0}, "mean_difference": 0.54, "mean_absolute_difference_as_percent_of_the_mean_size": 49.8, "mean_absolute_difference_in_changes_between_members_as_percent_of_their_mean_size": 90.4}, "ωB97M-V on a cluster against r²SCAN+rVV10": {"on_each_member's_sign": {"agree": 2, "disagree": 0}, "on_each_pair's_order": {"agree": 1, "disagree": 0}, "mean_difference": 0.12, "mean_absolute_difference_as_percent_of_the_mean_size": 11.1, "mean_absolute_difference_in_changes_between_members_as_percent_of_their_mean_size": 11.0}}}, {"quantity": "the reaction energy, in eV", "methods_and_checks": ["Plane-wave PAW DFT on slabs in VASP 6.6.1, with no zero-point terms. A learned potential proposed the structures, r²SCAN+rVV10 converged them, and any other method is a single point on those. Where 17 saddles from the same search were set against experiments, mostly for small molecules on silicon and metals, r²SCAN+rVV10's energy from the gas was off by 0.38 eV on average (70% of their mean size), and too low in 16. Against seven measured activation energies of eliminations from silanes, halodisilanes and germanes in the gas, r²SCAN+rVV10 with zero-point terms was off by 0.18 eV on average (8%), and missed our mark on the changes between like reactions (0.28 eV off, or about 100% of their mean size). On those molecules ωB97M-V (7%) and CCSD(T) (5%) met our marks. The highest step of one atom's removal didn't predict the measured activation energies of eight whole etches of Si and SiO₂, and missed our mark. Three of those, all by halogens or their atoms, had a stage for which no path to a stable product was found, and the other five were off by 0.8 eV on average (about 80%). These checks, and any counts of repeated searches, are from calculations in our DFT code, another code. The quickest 26 of 28 steps that were searched afresh in both codes had the same sort of outcome, though in one a search found only a part of the path. Their r²SCAN+rVV10 barriers and other energies differed by a mean 0.018 eV (under 2%), and by at most 0.05 eV but for two reaction energies (0.13 and 0.28 eV), whose searches probably found different products. The other 2 weren't compared. RPBE has no dispersion term, so can put a state that dispersion binds, as it does a large adsorbed molecule, far too high. The methods' agreement is therefore also counted without it. A value “on a cluster” is a hybrid's on the slab, corrected to the named method on a cluster that is cut from it, and so isn't independent of that hybrid's. A relay comes back unchanged, so it can't change this energy. Any differences here only show which forms of the surface and the product each case's search found."], "members": [{"member": "H₂O", "note": "Its own record lists a doubt.", "r²SCAN+rVV10": -0.51, "CCSD(T) on a cluster": -0.49, "HSE06-D3(BJ)": -0.51, "rev-vdW-DF2": -0.5, "RPBE": -0.69, "ωB97M-V on a cluster": -0.53}, {"member": "none", "note": "Its own record lists a doubt.", "r²SCAN+rVV10": -0.51, "CCSD(T) on a cluster": -0.49, "HSE06-D3(BJ)": -0.52, "rev-vdW-DF2": -0.5, "RPBE": -0.69, "ωB97M-V on a cluster": -0.53}], "agreement": {"margin": 0.03, "all methods but CCSD(T) on a cluster and RPBE and ωB97M-V on a cluster": {"on_each_member's_sign": {"agree": 2, "disagree": 0}, "on_each_pair's_order": {"agree": 0, "disagree": 0, "too_close_to_tell": 1}}, "all methods": {"on_each_member's_sign": {"agree": 2, "disagree": 0}, "on_each_pair's_order": {"agree": 0, "disagree": 0, "too_close_to_tell": 1}}, "HSE06-D3(BJ) against r²SCAN+rVV10": {"on_each_member's_sign": {"agree": 2, "disagree": 0}, "on_each_pair's_order": {"agree": 0, "disagree": 0, "too_close_to_tell": 1}, "mean_difference": -0.005, "mean_absolute_difference_as_percent_of_the_mean_size": 1.0, "mean_absolute_difference_in_changes_between_members_as_percent_of_their_mean_size": null}, "rev-vdW-DF2 against r²SCAN+rVV10": {"on_each_member's_sign": {"agree": 2, "disagree": 0}, "on_each_pair's_order": {"agree": 0, "disagree": 0, "too_close_to_tell": 1}, "mean_difference": 0.01, "mean_absolute_difference_as_percent_of_the_mean_size": 2.0, "mean_absolute_difference_in_changes_between_members_as_percent_of_their_mean_size": null}, "CCSD(T) on a cluster against r²SCAN+rVV10": {"on_each_member's_sign": {"agree": 2, "disagree": 0}, "on_each_pair's_order": {"agree": 0, "disagree": 0, "too_close_to_tell": 1}, "mean_difference": 0.02, "mean_absolute_difference_as_percent_of_the_mean_size": 3.9, "mean_absolute_difference_in_changes_between_members_as_percent_of_their_mean_size": null}, "RPBE against r²SCAN+rVV10": {"on_each_member's_sign": {"agree": 2, "disagree": 0}, "on_each_pair's_order": {"agree": 0, "disagree": 0, "too_close_to_tell": 1}, "mean_difference": -0.18, "mean_absolute_difference_as_percent_of_the_mean_size": 35.3, "mean_absolute_difference_in_changes_between_members_as_percent_of_their_mean_size": null}, "ωB97M-V on a cluster against r²SCAN+rVV10": {"on_each_member's_sign": {"agree": 2, "disagree": 0}, "on_each_pair's_order": {"agree": 0, "disagree": 0, "too_close_to_tell": 1}, "mean_difference": -0.02, "mean_absolute_difference_as_percent_of_the_mean_size": 3.9, "mean_absolute_difference_in_changes_between_members_as_percent_of_their_mean_size": null}}}]}